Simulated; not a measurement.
{"film": "amorphous In–Ga–Zn oxide (In:Ga:Zn = 1:1:4)", "defect": "an oxygen vacancy", "method": "Plane-wave PAW DFT in VASP 6.6.1, with the potentials In_d, Ga_d_GW, Zn, O and H, at 450 eV, in a periodic amorphous cell of about 72 metal atoms, made self-consistent at the one k-point (¼, ¼, ¼). Each run begins with a rough one in PBEsol, which in a charged cell gives a BRMIX warning, as it starts from neutral atoms. Every run is a single point at a structure that r²SCAN relaxed in our DFT code, in a cell that a learned potential had quenched. A defect's structure is a minimum from a search about one site. It needn't be the lowest there, nor its charge the stable one. The cell has one defect for about 100 O, and a uniform background cancels any charge. Its O are matched to the perfect film's by the least movement, which also names any vacant site, and a distance from the defect is from the nearest of that site and its H. r²SCAN and LAK are meta-GGAs, and HSE06 is a screened hybrid. A shift is a core electron's binding energy, as XPS sees it, less its element's mean in the perfect cell. An initial-state shift has no hole, and is that of the depth of r²SCAN's 1s level, for the metals too. A shift with the hole comes from the cost in total energy of taking an electron from one atom's O 1s, In 3d, Ga 2p or Zn 2p shell and out of the cell, while the valence electrons relax, without spin, and the atoms and the other core electrons are held. That cost less the 1s level's depth is set against its mean over eight O, or two atoms of that metal, drawn at random from the perfect cell, and the difference is added to the initial-state shift. A defect's cell is aligned with the perfect one on the levels of the half of the atoms that lie furthest from the defect. The atoms described are any hydroxyl's O, the nearest metal to any H on metal and, where electrons are trapped, the nearby metal or pair of metals whose spheres gain most s electrons in r²SCAN. Beside an H, those must also match the metals that hold the electrons in our DFT code. If that leaves no O or no metal, the most changed one is added, which is that within 4 Å whose 1s level the defect moves most, up or down. In, Ga and Zn count as bonded to O within 2.65, 2.35 and 2.5 Å, and to H within 2.45, 2.2 and 2.25, and H to O within 1.3.", "film's_making": "The film is modelled by 6 cubic, periodic and stoichiometric cells of 156 atoms, with no surface and no hydrogen of their own. A learned potential cooled each from a melt, at 10 K/ps from 1,900 to 700 K, at no pressure. 2 more of this film's cells were dropped for beginning to crystallise. r²SCAN relaxed the cells to zero pressure, though a cube keeps a shear stress of about 1 GPa, and aged them: it put a vacancy (neutral, and +2) or a proton at each O, or a hydride beside each metal atom, relaxed, undid that and relaxed again, and kept any form that was over 0.04 eV lower with no O–O or metal–metal bond. A wider search can still find lower ones. A sputtered or ALD film isn't made so, and its structure may differ.", "known_errors": "An initial-state shift can have the wrong sign beside a defect: in our first 450 or so defects, r²SCAN's hole added 0.4 to 1.0 eV at a hydroxyl, and took 0.3 to 1.0 eV from a metal with trapped electrons, 0.2 ± 0.1 from a hydride's metal and 0.1 ± 0.2 from an O beside a vacancy. Beside a charged defect that was alone, with no free carriers, the shifts would be roughly 0.2 eV higher for each positive charge and lower for each negative one, which can be 100% of them, and that isn't added. The few drawn atoms leave the zero of the shifts with a hole unsure by about 0.04 eV, or 8% of a shift of 0.5 eV. In five defects' cells, a cutoff of 600 eV or four k-points moved r²SCAN's shifts by at most 0.01 eV, or 2% of their mean size. Between gases, such shifts were within about 5% of those of PySCF with all electrons, though each metal had only two or three gases. No larger cell was tried, and no second code has repeated a film.", "lab_check": "Against hydroxyls' measured O 1s shifts in eight crystalline hydroxides and oxyhydroxides, r²SCAN's were 14% (0.16 eV) off on average, mostly too small, which passes our bar of 25%. LAK's and HSE06's were 12% off. In amorphous InGaZnO₄, ZnGa₂O₄ and ZnAl₂O₄, seven separations of O 1s from a metal's line, less the same in that metal's own oxide, were 92% (0.23 eV) off in r²SCAN, which misses that bar, though the sources themselves scatter by 0.1 to 0.3 eV. The shifts of metal–metal bonds in GaSe and InSe had the right sign and were 33% too small, but are too few for a test. No shift at a vacancy or a hydride was checked.", "series": "XPS shifts: oxygen vacancies in amorphous In–Ga–Zn oxide (In:Ga:Zn = 1:1:4)", "cell": {"name": "cell 3, site 128", "atoms_with_no_defect": "In12 Ga12 Zn48 O84", "side_Å": 12.46, "film's_density_g/cm³": 5.7}, "charge": "+2", "metals_about_the_vacant_site_in_the_perfect_film": "InZn3", "atoms_within_4_Å_of_the_defect_or_described_below,_by_their_numbers_in_this_cell,_xyz_in_Å": "the vacant site: 0.00 0.00 0.00; Zn 62: 0.59 1.62 0.99; Zn 39: 1.08 -1.58 -1.28; In 0: 0.04 -1.40 1.99; O 102: -1.39 1.93 0.62; O 97: 1.69 -1.83 0.51; Zn 44: -1.90 1.28 -1.15; O 107: 0.72 0.45 2.61; O 75: -2.50 -0.53 -1.27; O 118: 1.64 2.39 -0.57; O 110: -2.00 -0.40 2.15; O 94: -1.13 -2.78 1.10; O 76: -0.36 -2.65 -1.89; Zn 32: -2.84 -1.60 0.48; O 125: 3.10 0.63 1.17; O 104: -0.81 2.03 -2.62; Ga 23: -2.07 1.46 2.32; O 131: 1.64 -0.83 -2.92; Ga 19: -2.05 -1.93 -2.44; Zn 51: 2.61 -0.24 2.87; Zn 57: 3.71 -1.09 0.55; O 101: 0.36 3.49 1.82", "atoms": [{"line": "O 1s of atom 102", "is": "the most changed O within 4 Å", "neighbours_(and_how_many_O_each_metal_has)": "Ga at 1.89 Å (4 O), Zn at 1.96 Å (4 O), Zn at 2.04 Å (4 O), Zn at 2.09 Å (5 O)", "from_the_defect_Å": 2.46, "in_the_perfect_film": "Ga at 1.84 Å (4 O), Zn at 1.92 Å (5 O), Zn at 1.95 Å (4 O)", "moved_from_there_Å": 0.6, "initial-state_shift_in_r²SCAN_eV": 0.58, "of_which_the_change_from_the_perfect_film_eV": 1.05, "shift_with_the_hole_eV": {"r²SCAN": 0.5, "LAK": 0.49, "HSE06": 0.51}}, {"line": "Zn 2p of atom 39", "is": "the most changed metal within 4 Å", "neighbours": "O at 1.89, 1.90 and 1.90 Å; nearest metal Zn at 3.01 Å", "from_the_defect_Å": 2.31, "in_the_perfect_film": "O at 1.95, 1.95, 1.96 and 2.04 Å; nearest metal In at 3.10 Å", "moved_from_there_Å": 0.38, "initial-state_shift_in_r²SCAN_eV": 0.91, "of_which_the_change_from_the_perfect_film_eV": 1.18, "shift_with_the_hole_eV": {"r²SCAN": 0.88, "LAK": 0.88, "HSE06": 0.94}}], "other_atoms_within_4_Å": {"columns": "the atom (and its neighbours), its distance from the defect in Å, its initial-state shift in r²SCAN, and the change in that from the perfect film, in eV", "rows": ["Zn 62 (4 O, was 5 O) 1.99 0.79 0.79", "In 0 (5 O, was 6 O) 2.44 0.49 0.68", "O 97 (InZn3) 2.54 0.74 0.80", "Zn 44 (4 O) 2.57 0.07 0.59", "O 107 (In2Zn2) 2.75 0.65 0.61", "O 75 (GaZn3) 2.85 -0.10 0.28", "O 118 (In2Zn2) 2.95 0.16 0.37", "O 110 (In2GaZn) 2.97 0.34 0.12", "O 94 (InGaZn2) 3.20 0.19 0.36", "O 76 (GaZn3) 3.27 -0.08 0.21", "Zn 32 (5 O, was 6 O) 3.30 -0.09 -0.09", "O 125 (GaZn2, was GaZn3) 3.37 -0.13 -0.33", "O 104 (InZn3) 3.41 0.17 -0.06", "Ga 23 (4 O) 3.44 0.33 0.30", "O 131 (InGaZn) 3.45 0.25 0.29", "Ga 19 (5 O) 3.72 -0.25 0.08", "Zn 51 (4 O) 3.89 0.20 0.17", "Zn 57 (4 O) 3.91 0.28 0.13", "O 101 (InZn3) 3.95 -0.18 0.02"]}, "initial-state_shifts_in_r²SCAN_of_the_cell's_83_O": {"mean_change_from_the_perfect_film_of_the_12_within_4_Å_eV": 0.31, "greatest_eV": {"here": 0.79, "at_the_same_sites_in_the_perfect_film": 0.78}, "number_over_+0.8_eV": {"here": 0, "at_the_same_sites_in_the_perfect_film": 0}}, "rough_addition_to_the_shifts_beside_the_defect_if_it_were_alone,_with_no_background_or_free_carriers,_as_a_point_charge_in_the_film's_calculated_static_permittivity_eV": 0.44, "mean_seconds_for_one_hole_on_16_vCPUs,_with_the_last_two_starting_from_r²SCAN's_orbitals": {"the start in PBEsol": 218, "r²SCAN": 389, "LAK": 307, "HSE06": 2376}, "run_times": ["r²SCAN ground state, with core levels and field gradients, in VASP, 2 runs (155 to 156 atoms): 360 to 456 s each on 16 vCPUs (AMD EPYC, Intel Xeon).", "single points with a core hole in r²SCAN, then LAK, then HSE06, in VASP, 2 runs (155 atoms): 3,205 to 3,377 s each on 16 vCPUs (AMD EPYC, Intel Xeon).", "LAK ground state, with core levels and field gradients, in VASP (155 atoms): 843 s on 16 vCPUs (AMD EPYC).", "HSE06 ground state, with core levels and field gradients, in VASP (155 atoms): 2,203 s on 16 vCPUs (Intel Xeon)."]}